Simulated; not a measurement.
{"material": "amorphous SiO₂/largely crystalline HfO₂ with an oxide layer of 75% Sr and 25% Nb", "family": "dipole layers between amorphous silica and largely crystalline hafnia", "design": {"dopant": "Nb", "codopant": "Sr", "share": 75}, "added_cations_1e14_per_cm2": {"Nb": 1.81, "Sr": 5.44}, "method": "Learned potentials made this structure. NEP89 quenched the two films, and PET-MAD relaxed them, and then, with every mass set to 25 u, melted the middle of the stack at 5000 K, held it at 3200 K for 4.5 ps, cooled it to 1400 K in 9 ps and then to 100 K, and relaxed it. r²SCAN at 500 eV (PAW, Γ point, dipole correction) then relaxed it for up to 12 steps, towards 0.12 eV/Å. Atoms tagged 0 stayed where the potentials put them, and those tagged 2 moved as one body. The undoped stacks' and crystalline oxides' values were calculated beforehand in the DFT code, with the same PAW files. A threshold shift is the vacuum step of a blank, which is the same stack with a layer of HfO₂, less this stack's.", "check_against_measurements": "This method missed its check: for six elements, differences between mean shifts were 0.32 V off, where 0.25 was allowed and predicting no change gives 0.44. That supports a large change's direction, and not its size. The other quantities are unchecked. No measured shift was compared for Nb. Measured with Sr alone, in other stacks: the most negative of five caps of unknown dose (Kirsch et al., Applied Physics Letters, 2008), whose shifts were 0.25 to 0.6 V in size (Sivasubramani et al., VLSI Symposium 2007).", "limits": "There is no silicon channel, gate metal or fixed charge, and the layer was put at the interface by hand. The potentials have no explicit long-range electrostatics. PET-MAD's energies favour large dipoles more than r²SCAN's do, so it probably exaggerates differences between layers. The slab's free faces can set its gap. The melt's height is fixed by an assumed volume for each oxide, which the added thickness mostly repeats.", "note": "This is one small glass. Its step scatters from glass to glass by 0.6 to 1.2 V, depending on the layer, so only the mean of many is a prediction. A state's shares are as the DFT code divides it among the atoms, and another division would give other shares.", "zero_of_the_shifts": "The blank only adds HfO₂ to HfO₂, which should shift nothing, yet its vacuum step lies 0.26 ± 0.05 V from that of the stack with no layer, for an unknown cause. So the zero of these shifts is unsure by about that much, and those from the blank were mostly more negative than the measured ones.", "threshold_shift_of_all_cells_V": {"mean": -0.974, "standard_error": 0.083, "cells": 128, "mean_from_the_stack_with_no_layer": -0.709}, "r2SCAN": {"vacuum_step_hafnia_less_silica_eV": -2.079, "slab_gap_eV": 2.843, "highest_filled_state_shares": {"O": 0.94, "Si": 0.04, "Hf": 0.0, "Sr": 0.02, "Nb": 0.0}, "lowest_empty_state_shares": {"O": 0.32, "Si": 0.01, "Hf": 0.02, "Sr": 0.01, "Nb": 0.63}, "threshold_shift_V": 0.221, "largest_force_left_eV_per_angstrom": 0.097, "dopants": {"Nb": {"effective_coordination_number": 4.26, "oxygen_bond_angstrom": 1.897, "share_of_its_oxygens_on_Si": 0.11, "share_of_its_oxygens_on_Hf": 0.67}, "Sr": {"effective_coordination_number": 5.64, "oxygen_bond_angstrom": 2.558, "share_of_its_oxygens_on_Si": 0.46, "share_of_its_oxygens_on_Hf": 0.57}}, "Si_O_Si_bridges": 43, "oxygens_on_one_Si": 11, "O_O_bonds": 0}, "structure_from_the_learned_potentials": {"cell_angstrom": [10.5, 10.5, 30.0], "elements": "O O Si O Si O O O O O Si Si O O O O O O O Si O O Si O O O O O Si O O O O Si O Si O Si O O Si O O O Si O O O Si O Si Si Si Si Si O O O O O O O O O Si Si Si Si O Si O Si Hf O O O Hf Hf O O O O O O Hf Hf O O O O O O O O O O O O O O O Hf Hf O O Hf Hf O O Hf Hf O O O Hf O O Hf Hf Hf O Hf O O O O O Hf O O Hf Hf O Hf O O O O Hf Hf O O Hf Hf O Sr O Nb Sr O Sr O O O Nb O Sr Sr O O Sr O O", "tags": "0001001101111000001110110011010100000101011001001011111111001111100000001122122121212221211112212222221121111222212211221121211222112111121211121111111111111111111", "positions_angstrom": [[3.497, 2.172, 6.591], [4.709, 10.22, 8.918], [0.591, 2.062, 8.953], [7.458, 2.566, 9.621], [2.102, 1.363, 6.601], [1.678, 7.81, 5.493], [0.817, 1.837, 10.517], [0.283, 5.908, 10.533], [9.574, 1.588, 8.609], [8.459, 0.537, 10.915], [7.168, 4.095, 10.011], [5.203, 3.654, 12.539], [1.747, 3.771, 11.596], [1.025, 2.388, 5.935], [9.637, 4.157, 6.684], [4.038, 8.484, 6.145], [7.383, 0.137, 8.56], [5.687, 0.768, 6.751], [4.803, 7.255, 11.239], [1.61, 5.322, 11.26], [8.533, 4.83, 10.415], [10.448, 8.305, 9.226], [4.616, 1.024, 9.905], [6.108, 4.02, 11.249], [1.365, 6.654, 7.873], [8.922, 6.267, 8.304], [8.339, 7.338, 10.638], [2.436, 8.094, 10.139], [2.509, 8.99, 6.251], [6.854, 6.814, 12.833], [2.26, 10.498, 5.726], [3.183, 1.231, 10.556], [4.19, 7.248, 8.522], [8.236, 1.189, 9.428], [9.948, 6.637, 5.958], [6.011, 10.142, 7.892], [7.526, 5.428, 6.264], [3.696, 7.058, 10.062], [5.747, 3.474, 6.666], [4.638, 5.16, 12.989], [4.978, 2.168, 7.205], [6.062, 3.131, 13.82], [7.294, 0.962, 13.279], [4.911, 2.234, 8.848], [9.001, 5.64, 6.812], [4.381, 7.306, 13.965], [5.216, 6.1, 6.626], [1.629, 1.094, 8.149], [2.223, 2.18, 11.59], [0.963, 3.523, 8.313], [5.234, 6.724, 12.729], [9.286, 6.234, 9.889], [7.069, 2.04, 14.541], [2.308, 3.006, 16.463], [7.907, 7.845, 12.092], [2.963, 5.642, 10.389], [3.919, 2.724, 12.379], [2.525, 3.114, 18.139], [6.573, 4.87, 8.718], [2.074, 9.091, 7.804], [6.992, 9.19, 12.015], [5.758, 0.832, 11.1], [1.559, 8.929, 12.951], [6.414, 1.214, 15.772], [7.108, 0.284, 11.843], [6.244, 4.941, 7.111], [4.938, 7.596, 7.153], [1.471, 7.997, 8.799], [6.199, 8.6, 7.426], [1.042, 6.544, 6.274], [1.518, 5.007, 5.991], [0.704, 3.779, 6.71], [9.973, 9.397, 20.202], [9.789, 6.407, 14.838], [6.332, 6.555, 22.692], [9.832, 4.032, 22.502], [6.219, 3.713, 20.483], [8.082, 5.44, 22.984], [8.077, 9.319, 24.438], [8.083, 10.079, 20.669], [6.332, 4.031, 22.5], [8.066, 5.062, 20.876], [2.831, 6.554, 22.693], [9.691, 2.348, 18.606], [4.581, 5.441, 22.984], [1.08, 0.192, 22.97], [8.084, 6.88, 24.504], [7.785, 2.562, 20.367], [9.83, 1.312, 22.684], [4.66, 0.068, 20.863], [9.446, 7.512, 19.731], [2.69, 0.201, 18.628], [4.545, 5.276, 20.88], [4.579, 9.32, 24.442], [4.581, 6.879, 24.507], [1.167, 5.288, 20.887], [6.328, 9.283, 22.488], [4.579, 4.066, 24.453], [9.831, 6.557, 22.682], [4.579, 1.624, 24.498], [9.832, 9.286, 22.486], [6.332, 8.03, 24.074], [4.736, 6.454, 19.183], [6.627, 7.477, 19.7], [2.831, 9.281, 22.488], [2.899, 5.857, 14.339], [9.584, 3.486, 20.316], [1.123, 2.758, 20.319], [7.576, 8.833, 16.169], [1.08, 5.44, 22.983], [9.832, 8.028, 24.069], [1.082, 4.066, 24.455], [1.08, 1.624, 24.501], [9.834, 4.971, 18.939], [2.831, 8.029, 24.075], [2.83, 1.307, 22.682], [2.127, 4.436, 15.659], [6.21, 9.335, 20.341], [9.831, 2.773, 24.082], [6.331, 2.773, 24.08], [10.39, 9.051, 15.339], [1.008, 1.548, 18.671], [8.08, 4.066, 24.456], [8.165, 6.094, 17.168], [2.829, 4.03, 22.499], [5.031, 7.312, 17.301], [1.428, 8.271, 19.84], [4.579, 0.191, 22.968], [1.076, 6.879, 24.504], [6.33, 1.307, 22.686], [9.214, 7.513, 16.302], [2.797, 3.998, 20.223], [8.081, 1.624, 24.502], [2.859, 9.659, 20.343], [1.034, 0.118, 20.838], [3.525, 2.197, 15.852], [0.353, 7.133, 17.405], [1.08, 9.319, 24.44], [0.82, 6.46, 19.253], [8.081, 0.194, 22.969], [4.496, 2.83, 20.003], [1.952, 7.306, 15.13], [8.03, 6.124, 19.145], [2.831, 2.773, 24.078], [6.063, 9.964, 18.355], [1.892, 9.009, 16.925], [0.918, 2.108, 16.581], [0.464, 7.923, 13.912], [8.816, 0.711, 16.652], [8.457, 2.633, 15.085], [4.728, 1.535, 17.796], [1.815, 1.246, 12.81], [4.248, 8.224, 19.954], [10.359, 10.228, 18.404], [5.764, 8.931, 16.794], [2.818, 5.717, 18.922], [0.452, 9.942, 11.102], [9.8, 4.239, 16.216], [6.239, 4.979, 18.887], [9.326, 8.2, 12.81], [3.82, 0.762, 13.972], [1.664, 6.051, 12.783], [4.324, 9.751, 16.051]]}, "structure_after_r2SCAN": {"cell_angstrom": [10.5, 10.5, 30.0], "elements": "O O Si O Si O O O O O Si Si O O O O O O O Si O O Si O O O O O Si O O O O Si O Si O Si O O Si O O O Si O O O Si O Si Si Si Si Si O O O O O O O O O Si Si Si Si O Si O Si Hf O O O Hf Hf O O O O O O Hf Hf O O O O O O O O O O O O O O O Hf Hf O O Hf Hf O O Hf Hf O O O Hf O O Hf Hf Hf O Hf O O O O O Hf O O Hf Hf O Hf O O O O Hf Hf O O Hf Hf O Sr O Nb Sr O Sr O O O Nb O Sr Sr O O Sr O O", "tags": "0001001101111000001110110011010100000101011001001011111111001111100000001122122121212221211112212222221121111222212211221121211222112111121211121111111111111111111", "positions_angstrom": [[3.497, 2.172, 6.591], [4.709, 10.22, 8.918], [0.591, 2.062, 8.953], [7.443, 2.556, 9.61], [2.102, 1.363, 6.601], [1.678, 7.81, 5.493], [0.806, 1.869, 10.51], [0.251, 5.924, 10.521], [9.574, 1.588, 8.609], [8.437, 0.556, 10.924], [7.156, 4.08, 9.998], [5.128, 3.676, 12.467], [1.673, 3.806, 11.593], [1.025, 2.388, 5.935], [9.637, 4.157, 6.684], [4.038, 8.484, 6.145], [7.383, 0.137, 8.56], [5.687, 0.768, 6.751], [4.805, 7.255, 11.219], [1.589, 5.341, 11.216], [8.531, 4.79, 10.419], [10.448, 8.305, 9.226], [4.577, 1.026, 9.891], [6.072, 4.024, 11.208], [1.365, 6.654, 7.873], [8.922, 6.267, 8.304], [8.255, 7.296, 10.559], [2.436, 8.085, 10.14], [2.509, 8.99, 6.251], [6.877, 6.83, 12.81], [2.26, 10.498, 5.726], [3.151, 1.205, 10.57], [4.19, 7.248, 8.522], [8.236, 1.189, 9.428], [9.948, 6.637, 5.958], [6.011, 10.142, 7.892], [7.526, 5.428, 6.264], [3.691, 7.051, 10.049], [5.747, 3.474, 6.666], [4.624, 5.192, 12.939], [4.978, 2.168, 7.205], [5.949, 3.12, 13.748], [7.184, 0.911, 13.266], [4.911, 2.234, 8.848], [9.001, 5.64, 6.812], [4.417, 7.33, 13.951], [5.216, 6.1, 6.626], [1.629, 1.094, 8.149], [2.188, 2.224, 11.583], [0.963, 3.523, 8.313], [5.254, 6.745, 12.707], [9.252, 6.199, 9.88], [6.949, 2.046, 14.469], [2.186, 2.932, 16.247], [7.894, 7.858, 12.004], [2.952, 5.632, 10.354], [3.831, 2.78, 12.292], [2.373, 3.069, 17.923], [6.573, 4.87, 8.718], [2.074, 9.091, 7.804], [6.952, 9.181, 11.931], [5.717, 0.846, 11.09], [1.594, 8.976, 12.876], [6.324, 1.239, 15.716], [7.064, 0.277, 11.808], [6.244, 4.941, 7.111], [4.938, 7.596, 7.153], [1.471, 7.997, 8.799], [6.199, 8.6, 7.426], [1.042, 6.544, 6.274], [1.518, 5.007, 5.991], [0.704, 3.779, 6.71], [9.791, 9.345, 19.92], [9.71, 6.402, 14.563], [6.14, 6.521, 22.404], [9.64, 3.998, 22.214], [6.044, 3.69, 20.195], [7.89, 5.406, 22.696], [7.885, 9.285, 24.15], [7.895, 10.023, 20.382], [6.14, 3.997, 22.212], [7.885, 5.034, 20.585], [2.639, 6.521, 22.405], [9.532, 2.266, 18.388], [4.389, 5.407, 22.696], [0.888, 0.158, 22.682], [7.893, 6.846, 24.216], [7.604, 2.536, 20.106], [9.639, 1.278, 22.396], [4.481, 0.015, 20.578], [9.253, 7.471, 19.442], [2.534, 0.166, 18.382], [4.368, 5.252, 20.594], [4.387, 9.286, 24.153], [4.389, 6.846, 24.219], [0.96, 5.249, 20.606], [6.136, 9.249, 22.2], [4.388, 4.032, 24.165], [9.64, 6.524, 22.394], [4.387, 1.59, 24.21], [9.64, 9.252, 22.198], [6.14, 7.996, 23.786], [4.56, 6.414, 18.884], [6.441, 7.41, 19.442], [2.639, 9.247, 22.199], [2.897, 5.864, 14.272], [9.412, 3.457, 20.046], [0.957, 2.733, 20.085], [7.424, 8.799, 15.848], [0.888, 5.406, 22.694], [9.64, 7.994, 23.781], [0.89, 4.032, 24.166], [0.889, 1.59, 24.212], [9.65, 4.919, 18.639], [2.639, 7.995, 23.787], [2.638, 1.273, 22.394], [2.083, 4.388, 15.47], [6.028, 9.273, 20.054], [9.639, 2.74, 23.794], [6.139, 2.739, 23.792], [10.312, 9.02, 15.145], [0.855, 1.503, 18.466], [7.888, 4.032, 24.168], [7.995, 6.082, 16.86], [2.637, 3.997, 22.211], [4.849, 7.24, 17.01], [1.232, 8.228, 19.59], [4.387, 0.157, 22.68], [0.884, 6.845, 24.216], [6.139, 1.274, 22.398], [9.069, 7.487, 16.007], [2.625, 3.972, 19.942], [7.889, 1.59, 24.214], [2.681, 9.604, 20.076], [0.848, 0.094, 20.547], [3.391, 2.088, 15.668], [0.181, 7.091, 17.14], [0.888, 9.285, 24.152], [0.631, 6.424, 18.978], [7.889, 0.16, 22.681], [4.318, 2.797, 19.779], [1.901, 7.286, 15.024], [7.848, 6.079, 18.838], [2.639, 2.739, 23.79], [5.905, 9.841, 18.069], [1.753, 9.0, 16.725], [0.772, 2.081, 16.356], [0.474, 7.899, 13.73], [8.799, 0.647, 16.333], [8.363, 2.633, 14.93], [4.618, 1.465, 17.592], [1.734, 1.301, 12.795], [4.054, 8.175, 19.662], [10.205, 10.169, 18.137], [5.617, 8.85, 16.485], [2.631, 5.688, 18.641], [0.446, 9.978, 11.039], [9.708, 4.245, 15.969], [6.062, 4.936, 18.582], [9.349, 8.261, 12.621], [3.741, 0.668, 13.777], [1.671, 6.119, 12.71], [4.193, 9.714, 15.786]]}, "run_times": ["melt and quench of 2 cells with the learned potential PET-MAD, 64 runs (163 atoms): 3,030 to 8,620 s each on 4 vCPUs (AMD EPYC, Intel Xeon).", "r²SCAN relaxation, 128 runs (163 atoms): 146 to 1,236 s each on 16 vCPUs (AMD EPYC, Intel Xeon).", "HSE06 single point, 4 runs (163 atoms): 432 to 804 s each on 16 vCPUs (AMD EPYC)."]}